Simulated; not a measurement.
{"material": "I4/mcm Ta₂Ni(211) on Fm-3m PtSn₂(110)", "family": "joints between two conductors", "design": {"substrate": "PtSn2", "film": "Ta2Ni", "fit": 1}, "method": "One abrupt interface between two stoichiometric slabs in vacuum, at 0 K, with the film strained to the substrate. Indices are on the axes of each space group's standard setting. Each crystal was relaxed beforehand in r²SCAN+rVV10 in VASP. The learned potential PET-MAD ranked its faces and endings, and with D3 chose the arrangement, and but for magnetic metals and some other magnets set the film's thinning and inner displacements and each slab's far face, which DFT holds as they are. r²SCAN+rVV10 in our DFT code (PAW, 480 eV, dipole correction) relaxed up to 6 Å on each side of the interface, and the same atoms of each slab alone, for up to three pairs of endings. The values are those of the pair with the highest work of separation less the cost of its two cuts, which is the potential's less what the bare slabs gain in DFT.", "check_against_measurements": {"summary": "The works were compared with published values for 30 pairs. The 6 pairs of solid elements, whose values rest on estimated surface energies, were 0.27 J/m² off (root mean square), but the 24 of a metal on a carbide, nitride or boride, mostly measured as liquid drops and then raised by 28% (the median by which the solid metals' calculated surface energies exceed their liquids' measured surface tensions), were 1.3 J/m² too high on average, and their differences hardly beat predicting none (1.15 against 1.26 J/m²). The work functions of 41 faces, nearly all of elements, were 0.31 eV off, and 0.11 eV too low on average. Works between other compounds, and the distance, are unchecked. About a fifth of the library was added after this comparison: most of its magnets, ordered alloys and semimetals, every crystal of over 24 atoms, and those with Pr, Nd or a noble gas.", "properties": {"work of separation": {"bar": "missed, with an error in a change of 1.18 J/m², against a bar of 0.45 and 1.44 for predicting no change", "least_change_taken_as_resolved": "1.45 J/m²"}, "contact potential": {"bar": "missed, with an error in a change of 0.41 eV, against a bar of 0.30 and 0.82 for predicting no change", "least_change_taken_as_resolved": "0.45 eV"}}}, "warnings": ["Nothing tests how far the two crystals would react in time, or whether this interface could be grown. Other faces, endings or oxygen contents can give very different values."], "caution": "Some of these results are doubtful; see the notes after them.", "substrate": {"formula": "PtSn2", "space_group": "Fm-3m", "lattice_lengths_A": [6.455, 6.455, 6.455], "face": "(110)", "cells_in_the_ending": 1, "outer_planes_before_relaxing": "PtSn₂, PtSn₂ at 2.3 Å", "on_the_relaxed_bare_face": "each element's outermost atom lies at a depth of 0.0 Å for Sn and 0.3 Å for Pt", "bare_work_function_eV": 4.49}, "film": {"formula": "Ta2Ni", "space_group": "I4/mcm", "lattice_lengths_A": [6.167, 6.167, 4.831], "face": "(211)", "cells_in_the_ending": 1, "outer_planes_before_relaxing": "Ta, Ta₂ at 0.4 Å, TaNi at 0.9 Å, TaNi at 2.3 Å", "on_the_relaxed_bare_face": "each element's outermost atom lies at a depth of 0.0 Å for Ta and 0.7 Å for Ni", "note": "The lattice lengths are the unstrained crystal's, and the bare levels the strained film's.", "bare_work_function_eV": 4.3}, "fit": "3 cells of Ta₂Ni(211) on 4 of PtSn₂(110), with [01-1] along [1-1-2], in 117.8 Å² and 162 atoms; the film is strained by +1.9% and +0.5% in the plane and −0.8% along its normal", "values": {"work_of_separation_J_per_m2": 3.12, "shortest_distance_across_A": 2.57, "contact_potential_eV": -0.19}, "standard_errors": {"work_of_separation_J_per_m2": 0.09, "contact_potential_eV": 0.13, "shortest_distance_across_A": 0.04}, "definitions": {"work_of_separation_J_per_m2": "The energy to part the interface into two relaxed slabs, with the film still strained.", "shortest_distance_across_A": "The shortest distance between an atom of the substrate and one of the film.", "contact_potential_eV": "The film's work function less the substrate's, on the bare faces that join.", "standard_errors": "Rough allowances for tied endings, a field in a slab, charge in r²SCAN's bands or a semimetal's gap on the k-mesh. They aren't statistical, and leave out the method's own error."}, "search": ["the learned potential PET-MAD, with D3's dispersion, relaxed 30 placings of 3 pairs of endings, and has a work of separation of 3.31 J/m² for this one", "PtSn₂ ends, before relaxing and in one cell of its face, in PtSn₂, PtSn₂ at 2.3 Å", "Ta₂Ni ends, before relaxing and in one cell of its face, in Ta, Ta₂ at 0.4 Å, TaNi at 0.9 Å, TaNi at 2.3 Å"], "other_endings": ["in the same DFT with Ta₂Ni ending in TaNi, Ta₂ at 0.6 Å, TaNi at 1.1 Å, TaNi at 2.5 Å, which ranks 0.01 J/m² behind: contact potential +0.07 eV and work of separation 2.93 J/m², with a bare work function of 4.56 eV for Ta₂Ni and Ni–Sn nearest across (its joined cell's furthest atom, of Pt, moved 1.29 Å; less sure, for a rearranged joined cell)", "in the same DFT with Ta₂Ni ending in Ni, TaNi at 1.3 Å, Ta₂ at 1.8 Å, TaNi at 2.3 Å, which ranks 0.06 J/m² behind: contact potential −0.14 eV and work of separation 3.09 J/m², with a bare work function of 4.35 eV for Ta₂Ni and Ni–Sn nearest across (its joined cell's furthest atom, of Pt, moved 2.32 Å; less sure, for a rearranged joined cell)", "another pair of endings ties with the first, in this ranking or in the potential's alone, so its values could have come first"], "bonding": "shortest distance across 2.57 Å (Ni–Sn, the film's atom first); contacts within 1.17 times their covalent radii and 0.7 Å of both atoms' shortest: Ni–Sn 4.2 per nm² at 2.57–2.87 Å, Ta–Pt 6.8 per nm² at 2.62–3.08 Å, Ta–Sn 21.2 per nm² at 2.80–3.43 Å", "structure": {"cell_A": [[4.564, 6.455, 0.0], [-13.693, 6.455, 0.0], [0.0, 0.0, 38.4]], "symbols": "Pt Sn Sn Pt Sn Sn Pt Sn Sn Pt Sn Sn Pt Sn Sn Pt Sn Sn Pt Sn Sn Pt Sn Sn Pt Sn Sn Pt Sn Sn Pt Sn Sn Pt Sn Sn Pt Sn Sn Pt Sn Sn Pt Sn Sn Pt Sn Sn Pt Sn Sn Pt Sn Sn Pt Sn Sn Pt Sn Sn Pt Sn Sn Pt Sn Sn Pt Sn Sn Pt Sn Sn Ni Ni Ta Ta Ta Ta Ni Ni Ta Ta Ta Ta Ni Ni Ta Ta Ta Ta Ni Ni Ta Ta Ta Ta Ni Ni Ta Ta Ta Ta Ni Ni Ta Ta Ta Ta Ni Ni Ta Ta Ta Ta Ni Ni Ta Ta Ta Ta Ni Ni Ta Ta Ta Ta Ni Ni Ta Ta Ta Ta Ni Ni Ta Ta Ta Ta Ni Ni Ta Ta Ta Ta Ni Ni Ta Ta Ta Ta Ni Ni Ta Ta Ta Ta Ni Ni Ta Ta Ta Ta", "substrate_atoms": 72, "positions_from_the_learned_potential_A": [[-6.85, 9.69, 7.12], [-9.13, 11.32, 6.86], [-9.13, 8.04, 6.85], [-9.13, 6.46, 9.3], [-6.85, 8.05, 9.21], [-6.85, 11.32, 9.22], [-6.85, 9.68, 11.51], [-9.13, 11.3, 11.51], [-9.13, 8.07, 11.51], [-9.13, 6.45, 13.79], [-6.85, 8.07, 13.79], [-6.85, 11.3, 13.79], [-6.8, 9.63, 16.14], [-9.17, 11.15, 16.03], [-9.18, 8.01, 16.26], [-8.82, 6.33, 18.44], [-6.64, 8.02, 18.4], [-6.8, 11.55, 18.54], [-6.85, 3.23, 7.12], [-9.13, 4.87, 6.86], [-4.57, 8.04, 6.85], [-4.56, 6.46, 9.3], [-2.28, 8.05, 9.21], [-6.85, 4.87, 9.22], [-2.28, 9.68, 11.51], [-9.13, 4.84, 11.51], [-4.56, 8.07, 11.51], [-4.56, 6.45, 13.79], [-2.28, 8.07, 13.79], [-6.85, 4.84, 13.79], [-6.86, 3.28, 15.95], [-9.15, 4.86, 16.08], [-4.44, 8.04, 16.15], [-4.23, 6.44, 18.41], [-2.07, 7.63, 19.53], [-7.28, 3.89, 18.47], [2.28, 3.23, 7.12], [-0.0, 4.87, 6.86], [-0.0, 1.59, 6.85], [-0.0, 0.0, 9.3], [-11.41, 8.05, 9.21], [2.28, 4.87, 9.22], [-11.41, 9.68, 11.51], [0.0, 4.84, 11.51], [0.0, 1.61, 11.51], [0.0, 0.0, 13.79], [-11.41, 8.07, 13.79], [2.28, 4.84, 13.79], [2.22, 3.16, 16.0], [0.19, 4.98, 16.15], [-0.04, 1.62, 15.93], [-9.12, 12.87, 18.03], [1.52, 2.37, 18.46], [2.55, 5.3, 19.49], [-2.29, 3.23, 7.12], [-4.57, 4.87, 6.86], [-0.0, 8.04, 6.85], [-0.0, 6.46, 9.3], [-2.28, 1.59, 9.21], [-2.28, 4.87, 9.22], [-2.28, 3.23, 11.51], [-4.56, 4.84, 11.51], [0.0, 8.07, 11.51], [0.0, 6.45, 13.79], [-2.28, 1.61, 13.79], [-2.28, 4.84, 13.79], [-2.23, 3.31, 16.0], [-4.6, 4.9, 16.2], [-0.03, 8.21, 16.01], [0.16, 6.76, 18.2], [-2.16, 1.69, 18.34], [-2.0, 4.84, 18.27], [-5.49, 3.07, 31.55], [-5.15, 9.48, 30.6], [-5.91, 5.11, 30.19], [-2.6, 5.84, 29.93], [-2.68, 8.84, 29.93], [-8.56, 5.16, 29.57], [-4.72, 7.29, 29.57], [-4.4, 5.21, 28.25], [-5.18, 9.48, 28.04], [-6.56, 3.74, 27.69], [-6.48, 6.68, 27.61], [-3.3, 7.38, 27.3], [-8.64, 5.24, 27.05], [-3.72, 9.56, 25.89], [-4.49, 5.26, 25.68], [-5.83, 8.12, 25.35], [-1.26, 8.87, 25.22], [-7.16, 5.27, 24.92], [-3.39, 7.44, 24.69], [-3.05, 5.31, 23.54], [-3.78, 9.6, 23.28], [-5.19, 3.84, 22.92], [-5.12, 6.79, 22.89], [-1.95, 7.5, 22.49], [-7.29, 5.33, 22.33], [-2.38, 9.71, 21.01], [-3.12, 5.31, 21.0], [-4.7, 8.3, 20.67], [-9.09, 4.71, 20.66], [-5.79, 5.46, 20.35], [-10.05, 5.22, 31.55], [-9.72, 11.63, 30.6], [-10.48, 7.26, 30.19], [-7.17, 7.99, 29.93], [-7.24, 10.99, 29.93], [0.56, 0.85, 29.57], [-9.28, 9.44, 29.57], [-8.97, 7.36, 28.25], [-9.74, 11.63, 28.04], [-11.13, 5.89, 27.69], [-11.05, 8.83, 27.61], [-7.86, 9.54, 27.3], [0.48, 0.93, 27.05], [-8.28, 11.71, 25.89], [-9.06, 7.41, 25.68], [-10.39, 10.29, 25.35], [-5.81, 11.01, 25.26], [-11.72, 7.43, 24.95], [-7.93, 9.59, 24.72], [-7.58, 7.47, 23.56], [-8.36, 11.77, 23.31], [-9.72, 6.05, 23.04], [-9.64, 8.99, 22.89], [-6.49, 9.65, 22.56], [-11.78, 7.5, 22.42], [-11.47, 5.41, 21.16], [-7.66, 7.56, 21.05], [-8.79, 10.3, 20.65], [0.21, 0.54, 20.6], [-10.31, 7.53, 20.37], [-0.92, 0.92, 31.55], [-0.59, 7.33, 30.6], [-1.35, 2.96, 30.19], [1.96, 3.69, 29.93], [1.89, 6.68, 29.93], [-4.0, 3.01, 29.57], [-0.15, 5.13, 29.57], [0.16, 3.06, 28.25], [-0.62, 7.33, 28.04], [-2.0, 1.58, 27.69], [-1.92, 4.53, 27.61], [1.27, 5.23, 27.3], [-4.08, 3.08, 27.05], [0.84, 7.41, 25.89], [0.07, 3.11, 25.68], [-1.28, 5.98, 25.35], [3.31, 6.71, 25.26], [-2.61, 3.13, 24.94], [1.2, 5.3, 24.72], [1.57, 3.17, 23.59], [0.74, 7.46, 23.29], [-0.58, 1.71, 23.04], [-0.56, 4.64, 22.98], [2.66, 5.38, 22.53], [-2.72, 3.15, 22.4], [2.23, 7.52, 21.11], [1.51, 3.21, 21.12], [0.02, 5.96, 20.73], [-4.33, 2.62, 20.51], [-1.16, 3.26, 20.51]], "relaxed_positions_A": [[-6.85, 9.69, 7.12], [-9.13, 11.32, 6.86], [-9.13, 8.04, 6.85], [-9.13, 6.46, 9.3], [-6.85, 8.05, 9.21], [-6.85, 11.32, 9.22], [-6.85, 9.68, 11.51], [-9.13, 11.3, 11.51], [-9.13, 8.07, 11.51], [-9.13, 6.45, 13.79], [-6.85, 8.07, 13.79], [-6.85, 11.3, 13.79], [-6.81, 9.65, 16.05], [-9.16, 11.16, 16.05], [-9.2, 8.03, 16.28], [-8.78, 6.37, 18.47], [-6.72, 8.15, 18.4], [-6.8, 11.59, 18.58], [-6.85, 3.23, 7.12], [-9.13, 4.87, 6.86], [-4.57, 8.04, 6.85], [-4.56, 6.46, 9.3], [-2.28, 8.05, 9.21], [-6.85, 4.87, 9.22], [-2.28, 9.68, 11.51], [-9.13, 4.84, 11.51], [-4.56, 8.07, 11.51], [-4.56, 6.45, 13.79], [-2.28, 8.07, 13.79], [-6.85, 4.84, 13.79], [-6.89, 3.29, 15.97], [-9.15, 4.9, 16.1], [-4.49, 8.06, 16.16], [-4.22, 6.47, 18.45], [-2.05, 7.64, 19.59], [-7.42, 3.82, 18.53], [2.28, 3.23, 7.12], [-0.0, 4.87, 6.86], [-0.0, 1.59, 6.85], [-0.0, 0.0, 9.3], [-11.41, 8.05, 9.21], [2.28, 4.87, 9.22], [-11.41, 9.68, 11.51], [0.0, 4.84, 11.51], [0.0, 1.61, 11.51], [0.0, 0.0, 13.79], [-11.41, 8.07, 13.79], [2.28, 4.84, 13.79], [2.22, 3.18, 15.99], [0.18, 4.98, 16.16], [-0.06, 1.63, 15.94], [-9.11, 12.88, 18.04], [1.51, 2.39, 18.47], [2.67, 5.26, 19.56], [-2.29, 3.23, 7.12], [-4.57, 4.87, 6.86], [-0.0, 8.04, 6.85], [-0.0, 6.46, 9.3], [-2.28, 1.59, 9.21], [-2.28, 4.87, 9.22], [-2.28, 3.23, 11.51], [-4.56, 4.84, 11.51], [0.0, 8.07, 11.51], [0.0, 6.45, 13.79], [-2.28, 1.61, 13.79], [-2.28, 4.84, 13.79], [-2.26, 3.29, 16.0], [-4.61, 4.91, 16.24], [-0.07, 8.22, 16.03], [0.14, 6.75, 18.22], [-2.17, 1.66, 18.38], [-2.04, 4.83, 18.28], [-5.42, 3.02, 31.61], [-5.09, 9.43, 30.66], [-5.85, 5.06, 30.26], [-2.54, 5.79, 29.99], [-2.61, 8.78, 29.99], [-8.5, 5.11, 29.64], [-4.65, 7.23, 29.63], [-4.34, 5.16, 28.31], [-5.12, 9.43, 28.1], [-6.5, 3.68, 27.75], [-6.42, 6.63, 27.67], [-3.24, 7.33, 27.36], [-8.58, 5.18, 27.12], [-3.66, 9.51, 25.95], [-4.43, 5.21, 25.74], [-5.77, 8.07, 25.4], [-1.21, 8.82, 25.26], [-7.11, 5.24, 24.98], [-3.34, 7.4, 24.73], [-3.0, 5.28, 23.58], [-3.73, 9.6, 23.32], [-5.15, 3.84, 22.99], [-5.06, 6.78, 22.85], [-1.9, 7.46, 22.53], [-7.24, 5.32, 22.37], [-2.33, 9.71, 21.09], [-3.12, 5.3, 21.03], [-4.73, 8.38, 20.64], [-9.08, 4.76, 20.69], [-5.78, 5.47, 20.31], [-9.99, 5.17, 31.61], [-9.65, 11.58, 30.66], [-10.41, 7.21, 30.26], [-7.11, 7.94, 29.99], [-7.18, 10.94, 29.99], [0.63, 0.8, 29.64], [-9.22, 9.39, 29.63], [-8.9, 7.31, 28.31], [-9.68, 11.58, 28.1], [-11.07, 5.84, 27.75], [-10.99, 8.78, 27.67], [-7.8, 9.48, 27.36], [0.55, 0.88, 27.12], [-8.22, 11.66, 25.95], [-8.99, 7.36, 25.74], [-10.35, 10.24, 25.41], [-5.76, 10.97, 25.3], [-11.67, 7.39, 25.01], [-7.89, 9.55, 24.76], [-7.53, 7.44, 23.6], [-8.32, 11.76, 23.36], [-9.66, 6.05, 23.1], [-9.58, 9.0, 22.89], [-6.44, 9.62, 22.62], [-11.74, 7.51, 22.47], [-11.44, 5.43, 21.27], [-7.61, 7.54, 21.07], [-8.63, 10.26, 20.64], [0.27, 0.55, 20.61], [-10.29, 7.55, 20.4], [-0.86, 0.87, 31.61], [-0.53, 7.28, 30.66], [-1.28, 2.9, 30.26], [2.02, 3.64, 29.99], [1.95, 6.63, 29.99], [-3.94, 2.95, 29.64], [-0.09, 5.08, 29.63], [0.23, 3.01, 28.31], [-0.55, 7.27, 28.1], [-1.94, 1.53, 27.75], [-1.86, 4.47, 27.67], [1.33, 5.18, 27.36], [-4.02, 3.03, 27.12], [0.91, 7.36, 25.95], [0.14, 3.06, 25.74], [-1.24, 5.94, 25.41], [3.36, 6.68, 25.28], [-2.56, 3.09, 25.0], [1.24, 5.27, 24.76], [1.61, 3.15, 23.64], [0.79, 7.47, 23.34], [-0.54, 1.7, 23.06], [-0.5, 4.65, 22.98], [2.7, 5.37, 22.58], [-2.66, 3.16, 22.45], [2.29, 7.52, 21.18], [1.53, 3.2, 21.15], [0.11, 5.97, 20.73], [-4.28, 2.62, 20.6], [-1.12, 3.27, 20.5]], "largest_force_eV_per_A": 0.057}, "notes_on_the_results": {"warnings": ["The joined cell has rearranged, moving an atom of Sn in PtSn₂ by 1.3 Å, and another search could end elsewhere."]}, "run_times": ["structure search with the learned potential PET-MAD and D3 (162 atoms): 223 s on 16 vCPUs (Intel Xeon).", "r²SCAN+rVV10 relaxation of a slab in our DFT code, 7 runs (72 to 162 atoms): 102 to 697 s each on 16 vCPUs (AMD EPYC).", "r²SCAN+rVV10 single point of a slab in our DFT code, 7 runs (72 to 162 atoms): 70 to 569 s each on 16 vCPUs (AMD EPYC, Intel Xeon)."]}